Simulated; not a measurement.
{"formula": "WMnAl", "space_group": "I4mm", "property": "plasma frequency and Fermi velocity", "method": {"name": "r²SCAN", "program": "The DFT code and BoltzTraP2 26.3.1", "known_error": "In our tests on 28 metals, its plasma frequencies missed the measured ones by 13% in the median and were mostly too high, most of all in the magnets Fe and FeSn, at 1.7 and 2.6 times the measured."}, "notes": ["BoltzTraP2 interpolated the bands from 218 irreducible k-points. The sums over the Fermi surface are at 300 K, without spin–orbit coupling, averaged over magnetic domains. The plasma frequency is Drude's, unscreened. All electrons are taken to have one mean free path λ, which isn't calculated. Correlations that make electrons heavier are left out.", "These are the figures of the magnetic order that is given, and can change much with that order."], "caution": "The crystal's structure or ground state is in some doubt; see the notes after the results.", "values": {"plasma_frequency_eV": 2.67, "rms_fermi_velocity_1e5_m_per_s": 3.04, "resistivity_times_mean_free_path_1e-16_ohm_m2": 23.5, "lowest_plasma_frequency_eV": 2.63, "highest_plasma_frequency_eV": 2.75, "resistivity_times_mean_free_path_along_best_axis_1e-16_ohm_m2": 22.6, "resistivity_times_mean_free_path_along_worst_axis_1e-16_ohm_m2": 25.4}, "structure": {"cell": {"a": 2.967, "c": 9.169}, "sites": [["W", "2a", 0, 0, 0], ["Mn", "2a", 0, 0, 0.3536], ["Al", "2a", 0, 0, 0.6911]], "relaxed_in": "r²SCAN", "starting_structure": "a calculated one from the Alexandria database"}, "ground_state": {"method": "r²SCAN", "program": "dft", "energy_above_hull_meV_per_atom": 206, "magnetic_order": "antiferromagnetic"}, "notes_on_the_results": {"notes": ["The plasma frequency is 2.63 eV in the ab plane and 2.75 along c, with a root mean square of 2.67. On their own k-mesh, these sums have 0.40 states per eV and atom at the Fermi level.", "The resistivity times λ is 22.6 × 10⁻¹⁶ Ω m² in the ab plane and 25.4 along c, with a harmonic mean of 23.5.", "The remaining notes are on the crystal's structure and ground state.", "DFT often gives a metal weak moments that the real one lacks, so this one's may not be real."]}, "run_times": {"this_property": ["r²SCAN single point with band energies, 3 runs (12 atoms, 2,048 k-points, spin-polarised): from 55 s (bands at 98 k-points) to 73 s (bands at 320 k-points) on 16 vCPUs (AMD EPYC), summing to 3.2 min.", "BoltzTraP2, band interpolation and Boltzmann transport, 2 runs (12 atoms, 12 bands): 5 s (98 irreducible k-points) and 7 s (218 irreducible k-points) on 4 vCPUs (AMD EPYC).", "Together these used 52 vCPU-minutes."]}}